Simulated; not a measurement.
{"formula": "Ti2TaNbC4", "space_group": "P2/m", "property": "electric field gradients and quadrupole couplings", "method": {"name": "r²SCAN", "program": "dft", "known_error": "In our tests on 74 crystals, 83 quadrupole couplings of various elements lay typically 10% from the measured ones, and within 25% four times in five, though small ones can be far off."}, "notes": ["The gradients are for atoms at rest. Vzz is the tensor's principal value of largest size. A coupling is the size of eQVzz/h, for the isotope's tabulated quadrupole moment Q (Stone, IAEA, INDC(NDS)-0833, 2021). A site's number counts its element's sites in the structure's order.", "Spin–orbit coupling is left out, which can move the gradients at and beside Ta. In our tests it moved some heavy elements' by next to nothing, and Bi's in Bi₂Se₃ by over half."], "caution": "Some of these results are doubtful; see the notes after them.", "structure": {"cell": {"a": 5.384, "b": 3.118, "c": 5.399, "beta": 109.53}, "sites": [["Ti", "1a", 0, 0, 0], ["Ti", "1f", 0, 0.5, 0.5], ["Ta", "1e", 0.5, 0.5, 0], ["Nb", "1g", 0.5, 0, 0.5], ["C", "2m", 0.2461, 0, 0.75], ["C", "2n", 0.2452, 0.5, 0.247]], "relaxed_in": "r²SCAN", "starting_structure": "a calculated one from the Alexandria database"}, "values": {"sites": {"Ti1": {"Vzz_1e21_V_per_m2": 0.54, "asymmetry": 0.11, "isotope": "49Ti", "quadrupole_coupling_size_MHz": 3.24, "highest_NQR_line_MHz": 0.693}, "Ti2": {"Vzz_1e21_V_per_m2": 0.53, "asymmetry": 0.11, "isotope": "49Ti", "quadrupole_coupling_size_MHz": 3.18, "highest_NQR_line_MHz": 0.68}, "Ta": {"Vzz_1e21_V_per_m2": -2.44, "asymmetry": 0.14, "isotope": "181Ta", "quadrupole_coupling_size_MHz": 187, "highest_NQR_line_MHz": 40.0}, "Nb": {"Vzz_1e21_V_per_m2": -0.97, "asymmetry": 0.17, "Vzz_axis": "at 53° to its shortest bond (to C)", "isotope": "93Nb", "quadrupole_coupling_size_MHz": 7.47, "highest_NQR_line_MHz": 1.24}, "C1": {"Vzz_1e21_V_per_m2": 0.05, "asymmetry": 0.47}, "C2": {"Vzz_1e21_V_per_m2": -0.04, "asymmetry": 0.64}}}, "ground_state": {"method": "r²SCAN", "program": "dft", "energy_above_hull_meV_per_atom": 9, "magnetic_order": "none"}, "notes_on_the_results": {"notes": ["By Löwdin's projections, Nb's d orbitals hold 3.91 electrons, and dxy + dx²−y² − (dxz + dyz)/2 − dz² is −0.01, with z along the axis of Vzz. These counts move charge from anions to cations, so they compare only between sites with like neighbours, and to about 0.03 electron. A positive imbalance makes Vzz more positive, but uneven p orbitals, which aren't counted, often outweigh it.", "At Ti1, Ti2, Ta, C1 and C2, a coarser mesh of k-points may change the gradient by up to a quarter, or by 0.04 × 10²¹ V/m² where it is small."]}, "run_times": {"this_property": ["r²SCAN single point with electric field gradients, 2 runs (8 atoms): 14 s (2,000 k-points) and 21 s (4,394 k-points) on 16 vCPUs (AMD EPYC).", "r²SCAN single point (8 atoms, 1,008 k-points): 9 s on 16 vCPUs (AMD EPYC).", "Together these used 12 vCPU-minutes."]}}